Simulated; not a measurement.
{"formula": "Zr3Zn2Al4", "space_group": "C2/m", "property": "optical response and colour of a metal", "method": {"name": "r²SCAN", "program": "dft", "known_error": "In our tests on 21 metals, its reflectance near 633 nm missed the measured one by 4 percentage points in the median, but by 19 to 28 in copper, TiN and AuAl₂, and in an earlier test by 38 in VN."}, "notes": ["The spectrum is that of independent particles, without local fields or spin–orbit coupling. The free electrons' damping isn't calculated, but taken as 0.1 eV. The transitions between bands are smeared by 0.1 eV, and their lifetimes, which would smooth peaks and dips, are left out.", "A reflectance is a flat surface's at normal incidence, and the colour is that of its mirror reflection in daylight. They and ε are means over polarisations. The film is free-standing and has that mean ε, and the sunlight is AM1.5G. The sphere is far smaller than the wavelength, and a value for a range is a mean over photon energy. The dip is the lowest clear local minimum from 390 to 750 nm, and its place is only rough.", "The lowest plasmon is taken as the first energy at which ε₁ rises through zero with an ε₂ under 2, or under 5 if that zero is sharp. The strongest peak of energy loss can lie far higher. Over 8 eV ε₁ often grazes zero, so the plasmon can be many eV wide, and another zero could have counted. Its energy hasn't been tested against measurement."], "structure": {"cell": {"a": 9.91, "b": 4.349, "c": 8.187, "beta": 116.18}, "sites": [["Zr", "2a", 0, 0, 0], ["Zr", "4i", 0.3357, 0, 0.3325], ["Zn", "4i", 0.385, 0, 0.7174], ["Al", "4i", 0.0585, 0, 0.388], ["Al", "4i", 0.2781, 0, 0.9402]], "relaxed_in": "r²SCAN", "starting_structure": "a calculated one from the Alexandria database"}, "values": {"unscreened_plasma_energy_of_free_electrons_eV": 3.74, "least_unscreened_plasma_energy_over_polarisations_eV": 2.41, "polarisation_of_plasmon_and_onset": "in the direction in which the crystal conducts best", "lowest_plasmon_eV": 16.08, "interband_onset_eV": null, "reflectance_percent": {"450 nm": 44, "550 nm": 47, "633 nm": 49, "650 nm": 50}, "permittivity_at_633_nm": {"ε1": 4.8, "ε2": 18}, "dip_in_reflectance": {"wavelength_nm": 440, "reflectance_percent": 44}, "interband_ε2": {"0.5 eV": 27, "0.75 eV": 22, "1 eV": 20, "1.25 eV": 21, "1.5 eV": 20, "2 eV": 18, "3 eV": 15, "5 eV": 12}, "colour_CIELAB": {"L*": 74, "a*": 1, "b*": 4, "C*": 4}, "sunlight_absorbed_by_an_opaque_piece_percent": 48, "daylight_through_a_10_nm_film_percent": 27, "width_of_hyperbolic_range_eV": 0.0, "absorption_of_a_small_sphere_in_water_um2_per_um3": {"400 to 700 nm": 12, "700 to 1350 nm": 5.7}, "mean_interband_ε2_from_800_to_2500_nm": 21}, "ground_state": {"method": "r²SCAN", "program": "dft", "energy_above_hull_meV_per_atom": 40, "magnetic_order": "none"}, "notes_on_the_results": {"notes": ["The free electrons' plasma energy is 3.74 eV (5.5 at 49° from a, 2.5 along b and 2.4 at 23° from c). The plasmon is given for light polarised in the direction in which the crystal conducts best. That polarisation's ε₁ first rises through zero at 1.31 eV, but with an ε₂ of 16 that is too damped to count as a plasmon. The lowest zero that is sharp, or has little loss, is the plasmon at 16.08 eV.", "Up to 8 eV, the mean ε₂ of the transitions between bands has a local peak of 20 at 3.8 eV. For light polarised in the direction in which the crystal conducts best, the ε₂ of the transitions between bands is already over 1 at 0.3 eV, the lowest energy that is looked at, so no onset is given. A clear window, in which it stays under 1 just above the plasmon, is looked for only where the plasmon lies under 5 eV.", "At 633 nm, by axis, ε is −1.9 + 21i at 48° from a, 8.0 + 17i along b and 8.2 + 17i at 22° from c. Depending on the polarisation, the reflectance runs from 46 to 56%, a contrast of 10 points.", "The absorption of a small sphere of it in water has no strong, clear peak between 0.5 and 5 eV, but rises to 42 μm² per μm³ by 5 eV. The sphere's plasmon needs ε₁ near −3.5 and a small ε₂.", "From 0.41 eV to 1.31 eV, ε₁ is negative for one polarisation and positive for another, and that is the widest of several such stretches. But to count as hyperbolic it has to be larger in size than ε₂ in both, and no such range is 0.05 eV wide. Within that stretch it comes nearest at 1.00 eV, where ε is −17 + 12i at 50° from a and 13 + 26i along b."]}, "run_times": {"this_property": ["r²SCAN single point with independent-particle optics (9 atoms, 400 k-points, 200-point k-mesh for the optics, 99 bands, k·p interpolation between the k-points): 82 s on 4 vCPUs (AMD EPYC)."]}}